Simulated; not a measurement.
{"formula": "SrMgZn2Ga", "space_group": "I4mm", "property": "Bader charges", "method": {"name": "r²SCAN, with Bader's analysis of the density", "program": "our DFT code", "known_error": "In our tests on over 100 crystals, our DFT code's and VASP's mean charges of an element differed by 0.01 e in the median, and by about 0.3 e at most, in perchlorates, where our DFT code's match a calculation with all the electrons."}, "notes": ["A Bader charge is not an oxidation state: in a salt it's usually smaller, and in an alloy it also counts how the atoms share the space.", "Our own script averages the atoms' charges, and gives any maximum of the density on a bond between two like atoms of a non-metal or metalloid to those atoms.", "Electrons between the atoms, as in an electride, count as an atom's unless the density has a maximum there."], "structure": {"cell": {"a": 4.476, "c": 11.07}, "sites": [["Sr", "2a", 0, 0, 0], ["Mg", "2a", 0, 0, 0.3728], ["Zn", "4b", 0, 0.5, 0.2334], ["Ga", "2a", 0, 0, 0.6208]], "relaxed_in": "r²SCAN", "starting_structure": "a calculated one from the Open Quantum Materials Database"}, "values": {"mean_charges_e": {"Sr": 1.33, "Mg": 1.2, "Zn": -0.79, "Ga": -0.96}, "mean_basin_volumes_Å3": {"Sr": 20.7, "Mg": 10.3, "Zn": 26.0, "Ga": 28.0}}, "ground_state": {"method": "r²SCAN", "program": "our DFT code", "energy_above_hull_meV_per_atom": 101, "magnetic_order": "none"}, "run_times": {"this_property": ["Our DFT code, r²SCAN single point with Bader charges (5 atoms, 864 k-points): 16 s on 4 vCPUs (AMD EPYC)."]}}